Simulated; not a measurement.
{"material": "amorphous Ti₅₁Hf₂₆Nb₁₈Al₅", "nominal_atomic_percent": {"Al": 5.0, "Hf": 26.0, "Nb": 18.0, "Ti": 51.0}, "how_its_cells_were_made": "The learned potential PET-MAD-S 1.6 cooled 6 melts of about 100 atoms (starting temperature 2300 to 2600 K) at 28 to 250 K/ps, with its pressure corrected to DFT's, to 45% of their starting temperature, and then to 300 K in a few ps. VASP, in r²SCAN at one k-point, without spin, then relaxed each glass's atoms and volume at 0 K. So fast a quench leaves more disorder than a real glass has, and the composition may really crystallise or unmix.", "cells": 6, "density": {"method": "The volume that VASP's r²SCAN gave after the learned potential's quench.", "known_error": "Against 31 measured amorphous metals it was 3% high on average, and its root-mean-square error in a change was 9%.", "g_per_cm3": 7.87}, "resistivity": {"method": "Calculated by the Kubo–Greenwood formula, in r²SCAN without spin, by our plane-wave PAW DFT code, at 500 eV on a shifted 3×3×3 mesh. The formula's delta function is broadened to a half-width of 0.1 eV at 1/e of its height. The cells' conductivities are averaged over the axes and then over the cells. The structure is VASP's relaxed one, with no thermal motion, so the temperature enters only by the Fermi function. Spin–orbit coupling, localisation beyond the cell, and a real sample's impurities, voids and surfaces are left out.", "known_error": "It narrowly missed our bar on 93 measured amorphous metals with under 40% of Mn, Fe and Co. It was about 10% low on average, and the root-mean-square error of the logarithm was 26% (32% among films), against 53% for one constant. By a split made afterwards, the 71 that are based on transition metals give 21% against 28%, with 83% of clearly different pairs in the right order, where our bar is 85%. All ten that measure over 300 µΩ cm came out at 0.4 to 0.7 of that. Only one of the 93 held nitrogen, and none was a boride or phosphide of an early transition metal.", "numerical_tests": "In tests on other cells, a 4×4×4 mesh moved seven resistivities by −2 to +7%. In PBEsol, 200 atoms moved three glasses' by about 1%, and raised a better conductor's by 19%. Our own sum on VASP's matrix elements agreed within 3% in three cells, in r²SCAN and PBEsol.", "cautions": ["Some of these results are doubtful; see the notes after them."], "at_300_k_microohm_cm": 174.0, "its_standard_error_over_the_cells": 1.0, "by_cell_microohm_cm": {"1": 177.0, "2": 174.0, "3": 175.0, "4": 170.0, "5": 175.0, "6": 171.0}, "at_other_broadenings_microohm_cm": {"0.05 eV": 179.0, "0.2 eV": 165.0, "0.4 eV": 155.0}, "notes_on_the_results": {"cautions": ["In cells 1 and 5, Bragg reflections are stronger than in most of our glasses, and such partial order can lower the resistivity.", "In cells 1, 2, 3, 5 and 6, the program found no broadening at which the conductivity is level at 300 K.", "Among the checked alloys that were calculated at 100 to 200 µΩ cm, one constant did as well as this method (22%), so a small difference from another such alloy may not be real."]}}, "thermal_conductivity": {"method": "The electrons' part is from the same Kubo–Greenwood sums, in r²SCAN without spin, by our plane-wave PAW DFT code. The vibrations' part is by the harmonic theory of Allen and Feldman, in r²SCAN without spin, by our plane-wave PAW DFT code. That relaxed the atoms of cells 1 and 2 again, and found the force constants by perturbation theory, at 500 eV and Γ with the levels smeared by 0.2 eV. They were interpolated to 4×4×4 wavevectors, and the theory's delta function was given a standard deviation of 0.5 to 0.53 meV. The structure is frozen at every temperature. Anharmonicity and the long free paths of sound waves are left out.", "known_error": "It failed our check on 17 totals from laboratories, with a root-mean-square error of the logarithm of 44%, against 42% for a guess from one resistivity for all. Without one paper's three Fe–Sn films, whose values are indirect, those are 27 and 39%. By a split made afterwards, the seven non-magnetic ones, all bulk glasses of Zr or Pd, give 9 and 15%, but are too few to judge by. The electrons' part has the resistivity's error. In five non-magnetic glasses the vibrations' part was 0.4 to 0.8 of what the measured total leaves after the Wiedemann–Franz law. Only room temperature was compared.", "cautions": ["Some of these results are doubtful; see the notes after them."], "total_at_300_k_w_per_m_k": 4.82, "electrons_part_at_300_k_w_per_m_k": 4.3, "their_lorenz_number_v2_per_k2": 2.48e-08, "vibrations_part_at_300_k_w_per_m_k": 0.53, "total_by_temperature_w_per_m_k": {"100 K": 1.83, "150 K": 2.6, "200 K": 3.34, "250 K": 4.08, "300 K": 4.82, "400 K": 6.33, "500 K": 7.87, "600 K": 9.43}, "notes_on_the_results": {"cautions": ["In cell 2, some interpolated modes away from Γ are imaginary, and are left out."]}}, "thermopower": {"method": "The same Kubo–Greenwood sums, in r²SCAN without spin, by our plane-wave PAW DFT code.", "known_error": "It isn't converged in the mesh or the broadening, and halving or doubling that flipped its sign in about a third of 270 alloys. In three papers' nine glasses, eight of them based on Ca or Ga, its sign was right, and its root-mean-square error was 4 µV/K, against 6 for guessing zero. It didn't follow their changes with composition.", "at_300_k_microvolt_per_k": 2.0, "its_standard_error_over_the_cells": 0.5, "at_other_broadenings_microvolt_per_k": {"0.05 eV": 1.1, "0.2 eV": 2.2}}, "density_of_states": {"method": "Our sums over the same levels, in r²SCAN without spin, by our plane-wave PAW DFT code, each broadened by exp(−x²/s²) with s = 0.15 eV, and counting both spins.", "known_error": "It wasn't checked against measurements. A measured Sommerfeld coefficient is larger than the bare one, by the electrons' coupling to vibrations and spins.", "at_the_fermi_level_per_ev_and_atom": 1.1, "bare_sommerfeld_coefficient_mj_per_k2_and_mole_of_atoms": 2.6, "by_depth_below_the_fermi_level_per_ev_and_atom": {"0.5 eV": 1.37, "1 eV": 1.39, "1.5 eV": 1.15, "2 eV": 0.86, "2.5 eV": 0.9, "3 eV": 0.73, "3.5 eV": 0.39, "4 eV": 0.25, "4.5 eV": 0.18, "5 eV": 0.14, "5.5 eV": 0.1, "6 eV": 0.07, "6.5 eV": 0.08, "7 eV": 0.06, "7.5 eV": 0.03, "8 eV": 0.0}}, "thermodynamics": {"method": "Our harmonic sums over the modes of cells 1 and 2, in r²SCAN without spin, by our plane-wave PAW DFT code, at constant volume and with no part for electrons or spins.", "known_error": "They weren't checked against measurements. They leave out anharmonicity, expansion, the glass transition and the configurational entropy.", "heat_capacity_j_per_g_k": {"100 K": 0.183, "150 K": 0.227, "200 K": 0.248, "250 K": 0.259, "300 K": 0.265, "400 K": 0.272, "500 K": 0.275, "600 K": 0.277}, "vibrational_entropy_at_300_k_j_per_k_and_mole_of_atoms": 35.8, "zero_point_energy_mev_per_atom": 29.6}, "notes_on_the_results": {"remarks": ["4 of the 6 melts showed Bragg peaks at first, and ended amorphous only when cooled again, faster."]}, "run_times": ["r²SCAN ground state and Kubo–Greenwood sums in our DFT code, 6 runs (96 to 104 atoms): 381 to 548 s each on 16 vCPUs (AMD EPYC).", "r²SCAN relaxation, perturbation theory and Allen–Feldman sums in our DFT code, 2 runs (96 to 104 atoms): 990 to 5,888 s each on 16 vCPUs (AMD EPYC)."]}